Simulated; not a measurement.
{"formula": "LiPdCrO4", "space_group": "Imma", "property": "altermagnetism and spin splitting", "method": {"name": "r²SCAN+U (U = 1 eV on Cr)", "program": "dft", "known_error": "Its classing of a given order agreed with a second analysis for all 137 antiferromagnets in our tests, so it is as sure as the calculated order and structure."}, "notes": ["The remaining notes are on the crystal's structure and ground state.", "In our tests on oxides, the gap in r²SCAN with a U missed measured ones by 0.5 eV on average, and was about as often too wide as too narrow.", "r²SCAN+U can choose the wrong magnetic order, or give one to a crystal that really has none."], "values": {"is_altermagnet": false, "largest_spin_moment_within_a_sphere_μB": 2.39, "best_other_order_less_best_altermagnet_meV_per_magnetic_atom": -9.9}, "structure": {"cell": {"a": 5.843, "b": 6.01, "c": 8.393}, "sites": [["Li", "4e", 0, 0.25, 0.6373], ["Pd", "4a", 0, 0, 0], ["Cr", "4c", 0.25, 0.25, 0.25], ["O", "8h", 0, 0.0271, 0.2391], ["O", "8i", 0.229, 0.25, 0.0131]], "relaxed_in": "r²SCAN+U (U = 1 eV on Cr)", "starting_structure": "a calculated one from the Alexandria database"}, "ground_state": {"method": "r²SCAN+U", "program": "dft", "energy_above_hull_meV_per_atom": 0, "magnetic_order": "antiferromagnetic"}, "notes_on_the_results": {"notes": ["In the calculated order, spins are opposed in all of the Cr–Cr pairs at 2.92 Å. The real crystal's pattern can be another.", "It isn't an altermagnet, since a translation takes one spin's atoms to the other's, which makes the two spins' bands the same at every k-point. Of the orders that were searched, the best altermagnet lies 9.9 meV per Cr higher. That compares the best order of each sort on the structure and k-points of the search's rougher runs, and so leaves out what each gains by relaxing."]}}